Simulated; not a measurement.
{"film": "amorphous In–Ga–Zn oxide (In:Ga:Zn = 3:1:1)", "defect": "one H in an oxygen vacancy", "method": "Plane-wave PAW DFT in VASP 6.6.1, with the potentials In_d, Ga_d_GW, Zn, O and H, at 450 eV, in a periodic amorphous cell of about 72 metal atoms, made self-consistent at the one k-point (¼, ¼, ¼). Each run begins with a rough one in PBEsol, which in a charged cell gives a BRMIX warning, as it starts from neutral atoms. Every run is a single point at a structure that r²SCAN relaxed in our DFT code, in a cell that a learned potential had quenched. A defect's structure is a minimum from a search about one site. It needn't be the lowest there, nor its charge the stable one. The cell has one defect for about 100 O, and a uniform background cancels any charge. Its O are matched to the perfect film's by the least movement, which also names any vacant site, and a distance from the defect is from the nearest of that site and its H. r²SCAN and LAK are meta-GGAs, and HSE06 is a screened hybrid. A hyperfine coupling, as ESR or ENDOR sees it, is between the cell's one unpaired electron and a nucleus, with the atoms at rest, scalar relativity and no spin–orbit coupling. It has an isotropic (Fermi contact) part and a dipolar one, and its principal values include both. The core's polarisation is included for O, and left out for the metals. The nuclear g-factors are 5.586 for ¹H, −0.758 for ¹⁷O, 1.231 for ¹¹⁵In, 1.344 for ⁶⁹Ga and 0.350 for ⁶⁷Zn, from PySCF's table. An atom's spin is that within its own sphere, so the atoms' spins add up to less than one, and H's small sphere holds only about 37% of a neutral H atom's. The spread is the share of the atoms over which the spin lies, by the participation ratio of their spins' sizes. The pattern's standard deviation is that in field of all the ESR lines together, resolved splittings included, from the couplings of all the cell's In, Ga and H, taken as those isotopes, over all directions, at a g of 2 and in a much greater field. It isn't one line's width, and where one nucleus gives most of it, ESR may see separate lines. In, Ga and Zn count as bonded to O within 2.65, 2.35 and 2.5 Å, and to H within 2.45, 2.2 and 2.25, and H to O within 1.3.", "film's_making": "The film is modelled by 8 cubic, periodic and stoichiometric cells of 168 atoms, with no surface and no hydrogen of their own. A learned potential cooled each from a melt, at 10 K/ps from 1,900 to 700 K, at no pressure. r²SCAN relaxed the cells to zero pressure, though a cube keeps a shear stress of about 1 GPa, and aged them: it put a vacancy (neutral, and +2) or a proton at each O, or a hydride beside each metal atom, relaxed, undid that and relaxed again, and kept any form that was over 0.04 eV lower with no O–O or metal–metal bond. A wider search can still find lower ones. A sputtered or ALD film isn't made so, and its structure may differ.", "known_errors": "Such a form is almost never the stable one, and many sites have none. Of about 2,100, 99% lay over the mean of the two neighbouring charges in HSE06, and a neutral H atom by 1.7 to 3.2 eV. In eight small radicals in r²SCAN, each element's largest principal values were on average within 3% of those of PySCF with all electrons. In another, whose spin lies in a p orbital of O, r²SCAN's isotropic part there was 50% too large, and HSE06's 4%. At a Zn with spin in its d shell, the core's term that is left out can exceed the isotropic coupling. In six defects' cells in r²SCAN, four k-points moved the largest isotropic coupling by at most 3%, though in three the gap closed, so a larger cell, which wasn't tried, might not hold the electron so. LAK's and HSE06's values are at r²SCAN's structure, and would differ at their own. No second code has repeated a film.", "lab_check": "Against the largest principal values at ten nuclei, of interstitial Zn in ZnSe, H in CaF₂, muonium in MgO and the radicals ZnH, GaO and InO, HSE06's median miss was 5%, with eight within 30%, which passes our bars of 15% and three quarters. r²SCAN's was 5%, and LAK's 6%. But the only Ga and In among them, in GaO and InO, were 46 and 68% too small in HSE06, 30 and 44% in r²SCAN, and 10 and 12% in LAK. We found no measured coupling of a vacancy, or in a film.", "series": "Hyperfine couplings: single H atoms in oxygen vacancies in amorphous In–Ga–Zn oxide (In:Ga:Zn = 3:1:1)", "cell": {"name": "cell 4, site 160", "atoms_with_no_defect": "In42 Ga14 Zn14 O98", "side_Å": 13.01, "film's_density_g/cm³": 6.27}, "charge": "0", "hydrogen_is": "H on metal", "metals_about_the_vacant_site_in_the_perfect_film": "In3Ga", "atoms_within_4_Å_of_the_defect_or_described_below,_by_their_numbers_in_this_cell,_xyz_in_Å": "the vacant site: -2.01 0.94 -0.82; H 167: 0.00 0.00 0.00; Ga 44: -2.42 2.09 0.27; In 7: -1.33 -1.08 0.10; O 166: 1.78 1.12 0.14; In 34: 0.31 1.65 -1.38; In 24: 2.17 -0.98 0.66; O 82: -0.33 0.14 -2.59; O 158: -0.62 2.86 0.14; O 105: -1.81 0.05 1.91; O 154: -4.15 2.44 -0.47; Ga 51: -0.17 0.14 2.76; O 106: -0.37 -2.31 1.54; O 83: -3.28 -1.57 -0.31; O 133: 1.82 -1.92 -1.15; O 113: 1.63 -0.47 2.64; O 137: -0.92 -2.89 -1.04; O 98: -2.82 2.50 2.05; In 31: 1.30 2.76 1.48; In 19: 0.37 -2.18 -2.67; O 165: -0.97 3.13 -3.41; In 26: -1.07 1.15 -4.31; O 123: 0.38 1.84 3.20; O 104: -3.03 0.35 -4.40; Ga 54: -3.27 0.86 2.75; In 18: -2.81 -2.74 -1.94; Zn 60: -4.71 -1.32 0.94; O 88: -2.83 4.80 -0.70; In 39: -5.95 1.45 -0.71; In 38: -0.94 5.06 0.21", "about_this_form": ["This form is a separate and much higher structure, and not the next lower charge's form with one electron fewer.", "In r²SCAN this form's highest filled level lies over the conduction edge or within 0.3 eV of it, so in a larger cell the band may take its electrons."], "electrons": "one more than O²⁻, OH⁻, H⁻ and H₂ need", "spin's_spread": {"r²SCAN": 0.03, "LAK": 0.029, "HSE06": 0.026}, "atom_with_the_most_spin_in_its_sphere": {"r²SCAN": "Ga 44", "LAK": "Ga 44", "HSE06": "Ga 44"}, "nuclei,_which_are_any_H_and_the_atoms_with_the_most_spin_or_contact_density": [{"nucleus": "¹H of atom 167", "neighbours_(and_how_many_O_each_metal_has)": "In at 1.72 Å (4 O), In at 2.18 Å (4 O); nearest O at 2.11 and 2.61 Å", "spin_in_s,_p_and_d": {"r²SCAN": "0.023 0.000 0.000", "LAK": "0.022 0.000 0.000", "HSE06": "0.021 0.000 0.000"}, "isotropic_coupling_MHz": {"r²SCAN": 92.4, "LAK": 88.7, "HSE06": 80.7}, "principal_values_MHz": {"r²SCAN": [90.4, 90.9, 95.7], "LAK": [86.5, 87.3, 92.3], "HSE06": [78.4, 79.0, 84.8]}}, {"nucleus": "⁶⁹Ga of atom 44", "neighbours": "O at 1.87, 1.91 and 1.96 Å; nearest metal Ga at 2.89 Å", "from_the_defect_Å": 1.64, "in_the_perfect_film": "O at 1.81, 1.85, 1.87 and 1.95 Å; nearest metal In at 2.96 Å", "moved_from_there_Å": 0.23, "spin_in_s,_p_and_d": {"r²SCAN": "0.173 0.089 0.006", "LAK": "0.180 0.090 0.005", "HSE06": "0.184 0.089 0.010"}, "isotropic_coupling_MHz": {"r²SCAN": 3467, "LAK": 3641, "HSE06": 3646}, "principal_values_MHz": {"r²SCAN": [3412, 3413, 3577], "LAK": [3579, 3581, 3764], "HSE06": [3589, 3590, 3760]}}, {"nucleus": "¹⁷O of atom 158", "neighbours_(and_how_many_O_each_metal_has)": "Ga at 1.96 Å (3 O), In at 2.15 Å (4 O), In at 2.23 Å (5 O), In at 2.35 Å (6 O)", "from_the_defect_Å": 2.56, "in_the_perfect_film": "Ga at 1.95 Å (4 O), In at 2.15 Å (5 O), In at 2.18 Å (5 O), In at 2.25 Å (6 O)", "moved_from_there_Å": 0.24, "spin_in_s,_p_and_d": {"r²SCAN": "0.013 0.057 0.000", "LAK": "0.013 0.064 0.000", "HSE06": "0.014 0.057 0.000"}, "isotropic_coupling_MHz": {"r²SCAN": -122, "LAK": -120, "HSE06": -131}, "principal_values_MHz": {"r²SCAN": [-111, -111, -145], "LAK": [-109, -109, -143], "HSE06": [-119, -119, -155]}}, {"nucleus": "¹⁷O of atom 154", "neighbours_(and_how_many_O_each_metal_has)": "Ga at 1.86 Å (4 O), Ga at 1.91 Å (3 O), In at 2.07 Å (5 O)", "from_the_defect_Å": 2.64, "in_the_perfect_film": "Ga at 1.84 Å (4 O), Ga at 1.87 Å (4 O), In at 2.06 Å (5 O)", "moved_from_there_Å": 0.19, "spin_in_s,_p_and_d": {"r²SCAN": "0.014 0.048 0.000", "LAK": "0.014 0.056 0.000", "HSE06": "0.015 0.046 0.000"}, "isotropic_coupling_MHz": {"r²SCAN": -130, "LAK": -132, "HSE06": -134}, "principal_values_MHz": {"r²SCAN": [-121, -121, -150], "LAK": [-122, -122, -151], "HSE06": [-124, -124, -153]}}, {"nucleus": "¹¹⁵In of atom 31", "neighbours": "O at 2.11, 2.16, 2.17, 2.17, 2.22 and 2.35 Å; nearest metal Zn at 2.95 Å", "from_the_defect_Å": 3.39, "in_the_perfect_film": "O at 2.10, 2.12, 2.17, 2.25, 2.28 and 2.34 Å; nearest metal Ga at 2.99 Å", "moved_from_there_Å": 0.32, "spin_in_s,_p_and_d": {"r²SCAN": "0.004 0.004 0.002", "LAK": "0.003 0.004 0.001", "HSE06": "0.004 0.004 0.002"}, "isotropic_coupling_MHz": {"r²SCAN": 114, "LAK": 86, "HSE06": 99}, "principal_values_MHz": {"r²SCAN": [109, 110, 124], "LAK": [81, 82, 96], "HSE06": [94, 94, 109]}}, {"nucleus": "¹¹⁵In of atom 39", "neighbours": "O at 2.06, 2.07, 2.12, 2.12 and 2.40 Å; nearest metal Ga at 3.17 Å", "from_the_defect_Å": 3.98, "in_the_perfect_film": "O at 2.06, 2.06, 2.12, 2.15 and 2.38 Å; nearest metal In at 3.22 Å", "moved_from_there_Å": 0.09, "spin_in_s,_p_and_d": {"r²SCAN": "0.005 0.003 0.000", "LAK": "0.004 0.002 0.000", "HSE06": "0.005 0.003 0.000"}, "isotropic_coupling_MHz": {"r²SCAN": 149, "LAK": 114, "HSE06": 141}, "principal_values_MHz": {"r²SCAN": [145, 146, 155], "LAK": [111, 111, 121], "HSE06": [137, 137, 148]}}, {"nucleus": "¹¹⁵In of atom 38", "neighbours": "O at 2.07, 2.07, 2.11, 2.16 and 2.23 Å; nearest metal In at 3.21 Å", "from_the_defect_Å": 4.39, "in_the_perfect_film": "O at 2.07, 2.08, 2.13, 2.15 and 2.15 Å; nearest metal In at 3.16 Å", "moved_from_there_Å": 0.18, "spin_in_s,_p_and_d": {"r²SCAN": "0.005 0.001 0.001", "LAK": "0.004 0.001 0.001", "HSE06": "0.005 0.001 0.001"}, "isotropic_coupling_MHz": {"r²SCAN": 156, "LAK": 117, "HSE06": 131}, "principal_values_MHz": {"r²SCAN": [153, 154, 159], "LAK": [115, 116, 121], "HSE06": [128, 129, 135]}}, {"nucleus": "¹¹⁵In of atom 7", "neighbours": "O at 2.05, 2.12, 2.18 and 2.19 Å; H at 1.72 Å; nearest metal In at 3.02 Å", "from_the_defect_Å": 1.72, "in_the_perfect_film": "O at 2.08, 2.15, 2.15, 2.18, 2.22 and 2.32 Å; nearest metal Ga at 2.94 Å", "moved_from_there_Å": 0.24, "spin_in_s,_p_and_d": {"r²SCAN": "-0.004 0.002 0.008", "LAK": "-0.006 0.000 0.008", "HSE06": "-0.004 0.003 0.008"}, "isotropic_coupling_MHz": {"r²SCAN": -126, "LAK": -161, "HSE06": -122}, "principal_values_MHz": {"r²SCAN": [-112, -131, -136], "LAK": [-146, -166, -170], "HSE06": [-107, -126, -132]}}], "ESR_pattern's_standard_deviation_mT": {"whole": {"r²SCAN": 142.4, "LAK": 148.1, "HSE06": 148.6}, "without_the_nucleus_that_adds_most": {"r²SCAN": 32.9, "LAK": 28.0, "HSE06": 29.5}}, "run_times": ["r²SCAN single point with spin, and hyperfine couplings, in VASP (168 atoms): 2,743 s on 16 vCPUs (AMD EPYC).", "LAK single point with spin, and hyperfine couplings, in VASP (168 atoms): 2,581 s on 16 vCPUs (AMD EPYC).", "HSE06 single point with spin, and hyperfine couplings, in VASP (168 atoms): 3,622 s on 32 vCPUs (Intel Xeon)."]}